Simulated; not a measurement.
{"formula": "SrRh6SiAs3", "space_group": "P-6m2", "property": "Bader charges", "method": {"name": "r²SCAN, with Bader's analysis of the density", "program": "our DFT code", "known_error": "In our tests on over 100 crystals, our DFT code's and VASP's mean charges of an element differed by 0.01 e in the median, and by about 0.3 e at most, in perchlorates, where our DFT code's match a calculation with all the electrons."}, "notes": ["Sites are numbered by element in the order of the structure's list, and are given only where an element's atoms differ by 0.05 e or more.", "A Bader charge is not an oxidation state: in a salt it's usually smaller, and in an alloy it also counts how the atoms share the space.", "Our own script averages the atoms' charges, and gives any maximum of the density on a bond between two like atoms of a non-metal or metalloid to those atoms.", "Electrons between the atoms, as in an electride, count as an atom's unless the density has a maximum there."], "values": {"mean_charges_e": {"Sr": 1.35, "Rh": -0.3, "Si": 0.87, "As": -0.14}, "charges_of_unlike_sites_e": {"Rh1": -0.2, "Rh2": -0.4}, "mean_basin_volumes_Å3": {"Sr": 15.8, "Rh": 16.1, "Si": 9.7, "As": 16.1}}, "structure": {"cell": {"a": 7.194, "c": 3.801}, "sites": [["Sr", "1a", 0, 0, 0], ["Rh", "3j", 0.5324, 0.4676, 0], ["Rh", "3k", 0.2051, 0.7949, 0.5], ["Si", "1c", "1/3", "2/3", 0], ["As", "3k", 0.8085, 0.1915, 0.5]], "relaxed_in": "r²SCAN", "starting_structure": "a calculated one from the Open Quantum Materials Database"}, "ground_state": {"method": "r²SCAN", "program": "our DFT code", "energy_above_hull_meV_per_atom": 0, "magnetic_order": "none"}, "run_times": {"this_property": ["Our DFT code, r²SCAN single point with Bader charges (11 atoms, 637 k-points): 65 s on 4 vCPUs (AMD EPYC)."]}}